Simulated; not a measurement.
{"subject": "Diffusion of one Cu adatom at an A step (with a square microfacet) of Cu(111)", "series": ["Adatoms at an A step (with a square microfacet) of Cu(111), in which the adatom changes", "Cu adatoms at an A step (with a square microfacet) of metals' close-packed faces, in which the substrate's metal changes", "Metals' own adatoms at an A step (with a square microfacet) of metals' close-packed faces, in which the metal changes"], "substrate": "The cell has Cu₈₀ and one adatom, in 10.07 × 10.38 Å at 90°, and is 23.7 Å high. It was cut from the fcc crystal (a = 3.561 Å in r²SCAN+rVV10), with close-packed rows along x, and its lowest 40 atoms are held. The slab is the vicinal (3 2 2) face, whose straight steps have no kinks and lie only four or five rows apart. The clean slab was relaxed in each semilocal method, also from one random shake, which found nothing lower by over 0.02 eV. No other reconstruction was tried, whatever the real face does.", "method": {"r²SCAN+rVV10": "Plane-wave PAW in the DFT code, with a cutoff of 450 eV (the middle of a smooth one), 3 × 3 k-points centred on Γ, Gaussian smearing of 0.15 eV extrapolated to zero, and a dipole correction. Sites and saddles were run without spin, unless a test of each found a lower magnetic state. Each site and saddle is converged to 0.03 eV/Å on DFT's own forces, and each saddle's DFT curvature along its path is negative or nearly zero, unless a doubt says otherwise. Forces had an SCF tolerance of 1e-6 eV an atom, which is looser than the default. Each energy had the default, and the program's search for lower electronic states.", "PBEsol": "Converged in the same way at its own lattice constant (+0.1%), with a cutoff of 420 eV. Its points began at r²SCAN+rVV10's, and it had no search of its own for other sites or paths.", "RPBE": "Converged in the same way at its own lattice constant (+3.2%), with a cutoff of 420 eV. Its points began at r²SCAN+rVV10's, and it had no search of its own for other sites or paths.", "search": "The learned potential PET-MAD-S v1.6.0, corrected to this case's 23 r²SCAN+rVV10 points, proposed the structures. From 18 unlike places it found 7 sites and traced 5 paths between sites, and 3 exchanges with one surface atom, of which DFT followed the lowest if it came within about 0.6 eV of the hops. Every energy here is DFT's, but which sites a saddle joins, and the stability of each point in other directions, rest on that corrected potential.", "left_out": "The energies have no zero-point or thermal part, and no spin–orbit coupling. The cell is neutral, and the surface has no defects but those named."}, "known_errors": ["Against 5 measured barriers along steps, r²SCAN+rVV10's median error is 35% (0.27 eV), and against 10 measured Ehrlich–Schwoebel barriers it is 0.15 eV (120% of their mean size), with 0.68 eV the worst. PBEsol's are 39% and 136%, and RPBE's 30% and 98%. Always guessing the median measured value would err by 18% and 0.05 eV (44%), so both miss our marks. It was noticed afterwards that one measured descent probably counts from a trap at the step's brink. Counted so, r²SCAN+rVV10's median error falls to 0.10 eV (85%), which still misses. Real steps have kinks, at which descent can be easier. On flat faces, mostly of metals, r²SCAN+rVV10's barriers have a median error of 26% against 87 measurements, which misses our mark of 20%.", "Against 26 measured adsorption energies of metal atoms, nearly all on metals, r²SCAN+rVV10's median error is 26% (0.53 eV; always guessing the measured median gives 15%), and it binds too strongly in 21. That misses our mark of 10%.", "A harder search from other starts, begun on another potential, was made for 7 random cases of this sort (1 slower one had not ended, and may do worse). It changed none of 27 barriers by over 0.03 eV, and 1 more had a value in only one of the searches. Rearranged structures are only met by chance, and it met one over 0.1 eV below the usual search's lowest in none of those cases.", "In 4 random cases at steps, one more layer with a finer k-mesh and more vacuum changed barriers by a mean of 0.02 eV (4% of their mean size) and at most 0.05 eV, and adsorption energies by a mean of 0.01 eV (1% or less of their mean size) and at most 0.01 eV. It changed one case's Ehrlich–Schwoebel barriers by more, from +0.09 to -0.06 eV by a hop, and from -0.07 to -0.16 by exchange. Wider terraces weren't tried. "], "meanings": "An adsorption energy is from the clean slab and the free atom, and is negative where the atom binds. The terrace's hop runs along the step, between the first and second rows behind the edge's own. A barrier for descending counts from the lowest site at the brink, or from the terrace's if the brink has none. An Ehrlich–Schwoebel barrier is the descent's saddle less that of the terrace's hop. In an exchange the adatom takes the place of an atom of the edge, and pushes it out to the step's foot. Exchange on the terrace and along the foot isn't covered, though on some (100) faces it is the terrace's easier move.", "energies_eV": {"barrier for hopping on the terrace": {"r²SCAN+rVV10": 0.065, "PBEsol": 0.064, "RPBE": 0.056}, "barrier for hopping along the step's foot": {"r²SCAN+rVV10": 0.348, "PBEsol": 0.355, "RPBE": 0.292}, "barrier for descending by a hop": {"r²SCAN+rVV10": 0.638, "PBEsol": 0.627, "RPBE": 0.487}, "Ehrlich–Schwoebel barrier, by a hop": {"r²SCAN+rVV10": 0.576, "PBEsol": 0.552, "RPBE": 0.411}, "barrier for descending by exchange": {"r²SCAN+rVV10": 0.431, "PBEsol": 0.438, "RPBE": 0.403}, "Ehrlich–Schwoebel barrier, by exchange": {"r²SCAN+rVV10": 0.369, "PBEsol": 0.363, "RPBE": 0.328}, "energy at the step's foot, from the terrace": {"r²SCAN+rVV10": -0.658, "PBEsol": -0.658, "RPBE": -0.481}, "adsorption energy at the step's foot": {"r²SCAN+rVV10": -3.845, "PBEsol": -3.775, "RPBE": -2.805}}, "agreement_between_methods": ["The barrier for hopping along the step's foot spans 0.063 eV among these 3 methods, or 19% of their mean size.", "The adsorption energy at the step's foot spans 1.040 eV among these 3 methods, or 30% of their mean size.", "Of descent by a hop and descent by exchange, descent by exchange is lower in r²SCAN+rVV10, PBEsol and RPBE.", "They agree on the sign of each energy that more than one of them gives."], "rates_per_second": {"about": "At 25, 100, 250 and 400 °C, for crossing one copy of that saddle from the site that its barrier counts from, by transition-state theory with no tunnelling or recrossing. Every method takes r²SCAN+rVV10's prefactors, which treat the adatom alone, on a held slab, as a quantum harmonic oscillator. The prefactors haven't been checked against measurements, and an error of 0.1 eV in a barrier changes a rate 49-fold at 25 °C and 5.6-fold at 400 °C.", "hopping on the terrace": {"prefactor": "2.0e12, 2.0e12, 2.0e12, 2.0e12 (from vibrations of 2.5, 2.8 and 5.8 THz at the site, and 3.6 and 5.8 THz across the saddle)", "note": "The barrier is under 3 kT from 25 °C in r²SCAN+rVV10, PBEsol and RPBE. The motion is then no longer by separate hops, and the rate is only a scale.", "r²SCAN+rVV10": "1.6e11, 2.6e11, 4.6e11, 6.4e11", "PBEsol": "1.6e11, 2.7e11, 4.7e11, 6.5e11", "RPBE": "2.2e11, 3.4e11, 5.7e11, 7.5e11", "fastest_over_slowest": "1.4, 1.3, 1.2, 1.2"}, "hopping along the step's foot": {"prefactor": "4.0e12, 4.0e12, 4.0e12, 4.0e12 (from vibrations of 3.5, 4.2 and 5.2 THz at the site, and 3.4 and 5.7 THz across the saddle)", "r²SCAN+rVV10": "5.3e6, 8.0e7, 1.8e9, 9.9e9", "PBEsol": "4.0e6, 6.4e7, 1.5e9, 8.8e9", "RPBE": "4.7e7, 4.6e8, 6.1e9, 2.6e10", "fastest_over_slowest": "12, 7.1, 4, 3"}, "descending by a hop": {"prefactor": "2.2e12, 2.2e12, 2.2e12, 2.2e12 (from vibrations of 2.7, 2.7 and 5.8 THz at the site, and 3.5 and 5.6 THz across the saddle)", "r²SCAN+rVV10": "3.6e1, 5.3e3, 1.6e6, 3.7e7", "PBEsol": "5.5e1, 7.4e3, 2.0e6, 4.4e7", "RPBE": "1.3e4, 5.8e5, 4.4e7, 4.9e8", "fastest_over_slowest": "3.6e2, 1.1e2, 28, 14"}, "descending by exchange": {"prefactor": "2.0e12, 2.0e12, 2.0e12, 2.0e12 (assumed to be that for hopping on the terrace, so these rates may be tenfold off or more)", "r²SCAN+rVV10": "1.0e5, 3.0e6, 1.4e8, 1.2e9", "PBEsol": "7.8e4, 2.4e6, 1.2e8, 1.0e9", "RPBE": "3.0e5, 7.1e6, 2.6e8, 1.9e9", "fastest_over_slowest": "3.9, 3, 2.2, 1.8"}}, "sites_and_saddles_in_r²SCAN+rVV10": {"terrace site": {"nearest_neighbours_A": "2 Cu at 2.34, 1 Cu at 2.37", "distance_beyond_the_edge's_row_A": -3.62, "height_over_the_edge's_row_A": 1.89, "most_displaced_atom_of_the_slab": "Cu, by 0.04 Å", "adatom's_Bader_charge_e": 0.04, "adatom's_Hirshfeld_moment_muB": 0.0, "change_in_the_work_function_eV": -0.33, "atoms_around_the_adatom_A": "Cu 0.00 0.00 0.00; Cu -1.29 0.29 -1.93; Cu 1.29 0.29 -1.93; Cu 0.00 -1.85 -1.47; Cu 0.00 2.38 -2.28; Cu 2.51 -1.82 -1.46; Cu -2.51 -1.82 -1.46; Cu 0.00 0.58 -4.06; Cu -1.26 -1.57 -3.63; Cu 1.26 -1.57 -3.63; Cu -2.53 2.40 -2.32; Cu 2.53 2.40 -2.32"}, "saddle on the terrace": {"energy_over_the_terrace_site_eV": 0.065, "nearest_neighbours_A": "1 Cu at 2.29, 1 Cu at 2.30, 1 Cu at 2.68", "distance_beyond_the_edge's_row_A": -3.17, "height_over_the_edge's_row_A": 1.87, "most_displaced_atom_of_the_slab": "Cu, by 0.11 Å", "adatom's_Bader_charge_e": 0.04, "adatom's_Hirshfeld_moment_muB": 0.0, "change_in_the_work_function_eV": -0.33, "adatom's_rough_share_of_the_motion_along_the_path": 0.98, "atoms_around_the_adatom_A": "Cu 0.00 0.00 0.00; Cu -0.63 0.76 -2.07; Cu 0.71 -1.47 -1.61; Cu -1.79 -1.34 -1.47; Cu 1.88 0.70 -1.90; Cu -0.58 -3.50 -1.19; Cu -3.12 0.73 -1.98; Cu 0.66 2.84 -2.39; Cu 3.20 -1.41 -1.55; Cu -0.59 -1.13 -3.72; Cu -1.87 2.86 -2.41"}, "site at the brink": {"energy_over_the_terrace_site_eV": 0.003, "nearest_neighbours_A": "3 Cu at 2.35", "distance_beyond_the_edge's_row_A": -1.34, "height_over_the_edge's_row_A": 1.87, "most_displaced_atom_of_the_slab": "Cu, by 0.06 Å", "adatom's_Bader_charge_e": 0.02, "adatom's_Hirshfeld_moment_muB": 0.0, "change_in_the_work_function_eV": -0.32, "atoms_around_the_adatom_A": "Cu 0.00 0.00 0.00; Cu 0.00 -1.74 -1.58; Cu 1.28 0.42 -1.92; Cu -1.28 0.42 -1.92; Cu 2.50 -1.67 -1.54; Cu -2.51 -1.67 -1.54; Cu 0.00 2.51 -2.33; Cu 0.00 0.67 -4.07; Cu 1.26 -1.49 -3.65; Cu -1.26 -1.49 -3.65"}, "saddle of the descent by a hop": {"energy_over_the_terrace_site_eV": 0.64, "nearest_neighbours_A": "2 Cu at 2.29", "distance_beyond_the_edge's_row_A": 1.07, "height_over_the_edge's_row_A": 1.57, "most_displaced_atom_of_the_slab": "Cu, by 0.03 Å", "adatom's_Bader_charge_e": 0.01, "adatom's_Hirshfeld_moment_muB": 0.0, "change_in_the_work_function_eV": -0.23, "adatom's_rough_share_of_the_motion_along_the_path": 0.97, "atoms_around_the_adatom_A": "Cu 0.00 0.00 0.00; Cu -1.28 0.74 -1.75; Cu 1.29 0.74 -1.75; Cu 0.00 2.83 -2.08; Cu -1.26 -1.21 -3.32; Cu 1.26 -1.21 -3.32; Cu 0.00 0.94 -3.84"}, "saddle of the descent by exchange": {"energy_over_the_terrace_site_eV": 0.433, "nearest_neighbours_A": "1 Cu at 2.29, 1 Cu at 2.33, 1 Cu at 2.40, 1 Cu at 2.58", "distance_beyond_the_edge's_row_A": -0.61, "height_over_the_edge's_row_A": 1.29, "most_displaced_atom_of_the_slab": "Cu, by 1.22 Å, with its neighbours 1 Cu at 2.25, 1 Cu at 2.29, 1 Cu at 2.36, 1 Cu at 2.57, 1 Cu at 2.63 Å", "adatom's_Bader_charge_e": -0.03, "adatom's_Hirshfeld_moment_muB": 0.0, "change_in_the_work_function_eV": -0.1, "adatom's_rough_share_of_the_motion_along_the_path": 0.34, "atoms_around_the_adatom_A": "Cu 0.00 0.00 0.00; Cu 0.69 -1.93 -1.02; Cu -1.13 1.33 -1.54; Cu 1.40 1.27 -1.48; Cu -2.21 -0.80 -1.07; Cu 2.73 -0.76 -1.05; Cu -1.08 -0.66 -3.19; Cu 1.39 -0.67 -3.16; Cu 0.14 3.37 -1.93; Cu 0.15 1.50 -3.64; Cu -3.61 1.25 -1.49; Cu 0.05 -2.89 -2.95"}, "site at the step's foot": {"energy_over_the_terrace_site_eV": -0.658, "nearest_neighbours_A": "2 Cu at 2.37, 2 Cu at 2.46, 1 Cu at 2.47", "distance_beyond_the_edge's_row_A": 2.16, "height_over_the_edge's_row_A": -0.06, "most_displaced_atom_of_the_slab": "Cu, by 0.06 Å", "adatom's_Bader_charge_e": 0.01, "adatom's_Hirshfeld_moment_muB": 0.0, "change_in_the_work_function_eV": -0.07, "atoms_around_the_adatom_A": "Cu 0.00 0.00 0.00; Cu -1.30 0.18 -1.98; Cu 1.30 0.18 -1.98; Cu -1.26 2.09 -0.33; Cu 1.26 2.09 -0.33; Cu 0.00 -1.94 -1.52; Cu 0.00 2.34 -2.44; Cu 2.51 -1.94 -1.53; Cu -2.51 -1.94 -1.53; Cu 0.00 0.52 -4.14"}, "saddle along the step's foot": {"energy_over_the_terrace_site_eV": -0.31, "nearest_neighbours_A": "1 Cu at 2.27, 2 Cu at 2.49, 1 Cu at 2.50", "distance_beyond_the_edge's_row_A": 2.62, "height_over_the_edge's_row_A": -0.09, "most_displaced_atom_of_the_slab": "Cu, by 0.17 Å", "adatom's_Bader_charge_e": 0.05, "adatom's_Hirshfeld_moment_muB": 0.0, "change_in_the_work_function_eV": -0.13, "adatom's_rough_share_of_the_motion_along_the_path": 0.9, "atoms_around_the_adatom_A": "Cu 0.00 0.00 0.00; Cu 0.00 0.67 -2.17; Cu 1.24 -1.48 -1.56; Cu -1.25 -1.48 -1.56; Cu 0.00 2.47 -0.42; Cu 2.51 0.63 -1.98; Cu -2.51 0.63 -1.98; Cu 2.50 2.54 -0.41; Cu -2.51 2.55 -0.41; Cu 0.00 -3.61 -1.18; Cu 1.26 2.80 -2.51; Cu -1.27 2.80 -2.51; Cu 0.00 -1.17 -3.79"}}, "clean_surface": {"work_function_eV": {"r²SCAN+rVV10": 4.75, "PBEsol": 4.77, "RPBE": 4.43}}, "free_atom": {"moment_muB": {"r²SCAN+rVV10": 1.0, "PBEsol": 1.0, "RPBE": 1.0}}, "run_times": ["r²SCAN+rVV10 relaxation of a bulk metal in the DFT code (1 atoms): 8 s on 8 vCPUs (AMD EPYC).", "r²SCAN+rVV10 relaxation of a clean slab (80 atoms): 405 s on 16 vCPUs (AMD EPYC).", "search for sites and paths on the learned potential PET-MAD-S v1.6.0 (81 atoms): 262 s on 8 vCPUs (AMD EPYC).", "r²SCAN+rVV10 single points that steer the search in the DFT code, 3 runs (81 atoms): 111 to 116 s each on 16 vCPUs (AMD EPYC).", "search for sites and paths on the learned potential PET-MAD-S v1.6.0, corrected to the DFT points so far, 5 runs (81 atoms): 140 to 288 s each on 8 vCPUs (AMD EPYC, Intel Xeon).", "r²SCAN+rVV10 points that settle a minimum, and its search for lower states, in the DFT code, 3 runs (81 atoms): 350 to 519 s each on 16 vCPUs (AMD EPYC).", "r²SCAN+rVV10 points that settle a saddle, and its search for lower states, in the DFT code, 4 runs (81 atoms): 392 to 417 s each on 16 vCPUs (AMD EPYC).", "r²SCAN+rVV10 single point of a clean slab, with the search for lower states, in the DFT code (80 atoms): 380 s on 16 vCPUs (AMD EPYC).", "r²SCAN+rVV10 states of a free atom in the DFT code (1 atoms): 31 s on 8 vCPUs (AMD EPYC).", "r²SCAN+rVV10 single points for the adatom's vibrations in the DFT code, 6 runs (81 atoms): 186 to 248 s each on 16 vCPUs (AMD EPYC).", "PBEsol relaxation of a bulk metal in the DFT code (1 atoms): 7 s on 8 vCPUs (AMD EPYC).", "PBEsol relaxation of a clean slab, 2 runs (80 atoms): 28 to 211 s each on 16 vCPUs (AMD EPYC).", "PBEsol single point of a clean slab, with the search for lower states, in the DFT code (80 atoms): 246 s on 16 vCPUs (AMD EPYC).", "PBEsol states of a free atom in the DFT code (1 atoms): 11 s on 8 vCPUs (AMD EPYC).", "PBEsol points that settle a minimum, and its search for lower states, in the DFT code, 3 runs (81 atoms): 184 to 217 s each on 16 vCPUs (AMD EPYC).", "PBEsol points that settle a saddle, and its search for lower states, in the DFT code, 4 runs (81 atoms): 236 to 294 s each on 16 vCPUs (AMD EPYC).", "RPBE relaxation of a bulk metal in the DFT code (1 atoms): 6 s on 8 vCPUs (AMD EPYC).", "RPBE relaxation of a clean slab, 2 runs (80 atoms): 34 to 251 s each on 16 vCPUs (AMD EPYC).", "RPBE single point of a clean slab, with the search for lower states, in the DFT code (80 atoms): 239 s on 16 vCPUs (AMD EPYC).", "RPBE states of a free atom in the DFT code (1 atoms): 11 s on 8 vCPUs (AMD EPYC).", "RPBE points that settle a minimum, and its search for lower states, in the DFT code, 3 runs (81 atoms): 217 to 232 s each on 16 vCPUs (AMD EPYC).", "RPBE points that settle a saddle, and its search for lower states, in the DFT code, 4 runs (81 atoms): 272 to 309 s each on 16 vCPUs (AMD EPYC)."]}